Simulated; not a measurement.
{"subject": "Segregation of P in place of Ru to the Σ3 (112)[1-10] symmetric tilt boundary of RuAl (CsCl type)", "series": ["Guests in place of Ru at the Σ3 (112)[1-10] symmetric tilt boundary of RuAl (CsCl type), in which the guest changes", "P in place of Ru at the grain boundaries of RuAl (CsCl type), in which the boundary changes"], "method": "Plane-wave PAW r²SCAN, at a cutoff of 450 eV, with no spin–orbit coupling, zero-point energy or entropy. The periodic cell has 176 sites and one guest for every 0.87 nm² of the boundary, 9.9 Å from its images. Its size is fixed, and its second boundary, whose atoms are held, is 13.5 Å away. The learned potential PET-MAD proposed forms at the boundary from 30 starts. r²SCAN relaxed 5 of those forms, mostly the likeliest to be lowest. The perfect crystal, in a cell of 128 sites, was searched likewise. Throughout, the perfect crystal included, the guest replaces one Ru atom. It may prefer another sort of site, which isn't compared here. A guest beside a vacancy wasn't tried, and a large one may lie lower there. Relaxations ran to 0.015 eV/Å, looser than the program's default, on 4 k-points with a Gaussian smearing of 0.25 eV. Each energy is a single point on 24 k-points, at a smearing of 0.15 eV, with a search for lower electronic states, extrapolated to no smearing. In those the program solves a few k-points and interpolates to the rest, which isn't its default, and the search's trials take a coarser mesh. The other cells' meshes are about as dense. The other methods are such single points on r²SCAN's lowest structures, scaled to their own volume of RuAl: PBEsol (360 eV, lengths × 0.9975) and RPBE (360 eV, lengths × 1.0131). Neighbours are an element's atoms up to 1.25 times as far as its nearest. A segregation energy is a form's energy less that of the guest's lowest form in the perfect crystal, so a negative one means that the boundary binds it. The perfect crystal's lowest form was also relaxed in r²SCAN in a cell of 432 sites. That changes its lowest energy by -0.10 eV in r²SCAN, and the segregation energies count from there. PBEsol and RPBE take r²SCAN's change. Whether the guest would dissolve or precipitate isn't tested.", "known_errors": "In our tests on 6 cases in conducting compounds, twice the area moved the lowest segregation energy by 0.03 eV on average (3% of the mean size, and at most 0.05 eV), and the change in the work of separation by 0.02 eV on average (2% of the mean size, and at most 0.03 eV). Harder searches on other potentials found a form over 0.05 eV lower, in the bulk or at the boundary, in 1 of 20 random cases, and on the faces in 1 of 20. The wider cells were of NiAl, RuAl and TiN, the searches were in those, ZrN and TaN, and neither had a silicide or an antisite. ", "lab_check": "Too few measurements could be compared to pass or fail our segregation energies in conducting compounds. Against the only one, a loosely measured free energy in NiAl, r²SCAN bound the guest too strongly, by 438% of the measured size.", "clean_boundary": {"method": "r²SCAN", "crystal": "CsCl type", "sigma": 3, "disorientation_deg": 60.0, "energy_J_m2": 0.633, "excess_volume_A": 0.14, "work_of_separation_J_m2": 4.86, "roomiest_hole_radius_A": 1.87, "roomiest_hole_radius_in_the_bulk_A": 1.67, "repeat_in_coincidence_cells": 1, "found_by": "A search of 1,492 trials on interatomic potentials, ranked by the learned PET-MAD, varied the grains' slide, the boundary's number of atoms and its repeat, at the crystal's composition. r²SCAN relaxed the lowest candidates, and this is the lowest of those that ended soundly, or the simplest that ties with it."}, "doubts": ["Some of these results are doubtful; see the notes after them."], "in_the_perfect_crystal": [{"form": "in place of Ru", "r²SCAN": {"site_without_the_guest": {"neighbours": "8 Al at a mean 2.58 Å and 6 Ru at a mean 2.98 Å", "Voronoi_volume_A3": 13.3}, "guest_to_neighbours_A": {"Al": [2.57, 2.65, 2.66, 2.7, 2.73, 2.78, 2.79, 2.87], "Ru": [2.71, 2.78, 2.8, 3.04, 3.06, 3.12]}, "guest_Voronoi_volume_A3": 14.4, "largest_move_of_the_host_A": 0.19, "guest_Bader_charge_e": -1.28}}], "at_the_boundary": [{"form": "in place of Ru, 1.3 Å from the plane", "such_places_per_nm2": 9.18, "r²SCAN": {"site_without_the_guest": {"neighbours": "6 Ru at a mean 2.89 Å and 7 Al at a mean 2.62 Å", "Voronoi_volume_A3": 13.6}, "guest_off_that_site_A": 0.32, "guest_to_neighbours_A": {"Ru": [2.46, 2.61, 2.61, 2.86], "Al": [2.57, 2.58, 2.73, 2.73, 2.74, 2.74, 2.74]}, "guest_Voronoi_volume_A3": 13.8, "largest_move_of_the_host_A": 0.28, "guest_Bader_charge_e": -1.12, "segregation_energy_eV": -0.93}}, {"form": "in place of Ru, on the plane (the roomiest site)", "such_places_per_nm2": 4.59, "r²SCAN": {"site_without_the_guest": {"neighbours": "8 Al at a mean 2.64 Å and 6 Ru at a mean 2.98 Å", "Voronoi_volume_A3": 14.0}, "guest_off_that_site_A": 0.34, "guest_to_neighbours_A": {"Al": [2.52, 2.57, 2.76, 2.78, 2.81, 2.94, 3.01, 3.03], "Ru": [2.62, 2.63, 2.83, 2.94, 2.96]}, "guest_Voronoi_volume_A3": 14.9, "largest_move_of_the_host_A": 0.22, "guest_Bader_charge_e": -1.14, "segregation_energy_eV": -0.3}}, {"form": "in place of Ru, 2.5 Å from the plane (the tightest site)", "such_places_per_nm2": 9.18, "r²SCAN": {"site_without_the_guest": {"neighbours": "8 Al at a mean 2.58 Å and 6 Ru at a mean 3.01 Å", "Voronoi_volume_A3": 13.3}, "guest_off_that_site_A": 0.56, "guest_to_neighbours_A": {"Al": [2.42, 2.61, 2.61, 2.63, 2.83, 2.94, 2.95], "Ru": [2.45, 2.45, 2.51]}, "guest_Voronoi_volume_A3": 14.0, "largest_move_of_the_host_A": 0.43, "guest_Bader_charge_e": -1.12, "segregation_energy_eV": 0.42}}], "lowest_form": {"segregation_energy_eV": {"r²SCAN": -0.93, "PBEsol": -0.97, "RPBE": -0.9}, "agreement": "The methods agree on the sign. In r²SCAN, PBEsol and RPBE the boundary binds the guest. They span 0.07 eV, or 7% of the largest."}, "cohesion": {"method": "The cell is parted at the weakest cut that was found for the clean boundary (others may be as weak) by 13 Å of vacuum, with a dipole correction, and relaxed. The change in the work of separation is the guest's energy on the faces less that in its lowest form at the boundary (Rice and Wang's measure), so a positive one strengthens it and a negative one embrittles it. This is ideal brittle parting, with no plasticity, and it matters only as far as the guest gathers there. r²SCAN relaxed 1 of the potential's forms on the faces.", "lab_check": "Too few measurements could be compared to pass or fail our changes to cohesion in conducting compounds. r²SCAN had the right sign for 0 of 2 guests that mechanical tests find to strengthen NiAl's boundaries, or for 2 of 2 with the guest left where the cut finds it. No other compound was checked.", "doubts": ["Some of these results are doubtful; see the notes after them."], "with_the_guest_in_its_lowest_form_on_or_just_under_either_face": {"form": "0.9 Å beyond the outermost plane of a face that ends in Al and Ru, with one Ru site left empty on the other face", "r²SCAN": {"site_without_the_guest": {"neighbours": "5 Al at a mean 2.57 Å and 3 Ru at a mean 2.85 Å"}, "guest_to_neighbours_A": {"Ru": [2.22, 2.22, 2.34], "Al": [2.46]}, "largest_move_of_the_host_A": 0.32, "guest_Bader_charge_e": -0.38, "change_in_work_function_eV": 0.11, "segregation_energy_eV": -4.2}, "change_in_work_of_separation_eV_per_guest": {"r²SCAN": -3.27, "PBEsol": -3.29, "RPBE": -3.06}, "at_this_coverage": {"r²SCAN": {"J_m2": -0.6, "percent_of_the_clean_work": -12.4}}, "agreement": "The methods agree on the sign. In r²SCAN, PBEsol and RPBE it lowers the work of separation of the boundary. They span 0.23 eV, or 7% of the largest."}, "with_the_guest_left_where_that_cut_finds_it": "the same form", "notes_on_the_results": {"doubts": ["In r²SCAN, on the faces, the cell without the guest is magnetic, which may be an artefact."]}}, "structure": {"about": "The lowest form at the boundary, relaxed in r²SCAN, in Å, from the guest outwards. The boundary is normal to z.", "cell": [[8.437, 5.167, 0.0], [-8.437, 5.167, 0.0], [0.0, 0.0, 27.069]], "atoms": "P 0.00 0.00 0.00; Ru 0.00 0.36 2.43; Al 0.00 -0.72 -2.47; Al 0.00 -2.57 0.12; Ru -1.98 -1.39 -0.96; Ru 1.99 -1.39 -0.96; Al -2.17 -0.70 1.49; Al 2.18 -0.71 1.49; Al 0.00 2.73 0.15; Al -2.22 1.17 -1.11; Al 2.22 1.17 -1.11; Ru 0.00 1.85 -2.18; Ru -2.21 1.94 1.45; Ru 2.21 1.93 1.45; Al 0.00 -2.27 2.80; Ru 0.00 -3.25 -2.29; Al 0.00 2.89 2.81; Ru -2.11 0.23 -3.48; Ru 2.12 0.23 -3.47; Ru -2.10 -3.27 1.46; Ru 2.11 -3.27 1.46; Ru -4.21 0.30 0.20; Ru 4.21 0.30 0.20; Ru -2.10 3.69 -0.98; Ru 2.11 3.69 -0.98; Al -2.08 1.14 3.94; Al 2.09 1.14 3.94; Ru -2.12 -1.43 3.90; Ru 2.12 -1.43 3.90; Al -2.08 -2.34 -3.49; Al 2.09 -2.34 -3.49; Al -4.15 -2.30 0.06; Al 4.16 -2.30 0.06; Al -4.21 -0.63 -2.27; Al 4.21 -0.63 -2.27; Al 0.00 1.06 -4.71; Al -2.10 2.81 -3.46; Al 2.11 2.81 -3.46; Ru 0.00 -1.54 -4.79; Ru 0.00 -5.03 0.18; Al 0.00 4.47 -2.31; Ru 4.23 0.28 2.75; Ru -4.23 0.28 2.75; Al 0.00 -0.59 5.10; Ru -4.27 1.97 -2.31; Ru 4.27 1.97 -2.31; Ru 0.00 1.97 5.16; Ru 0.00 -4.86 2.70; Al -4.22 -2.32 2.80; Al 4.22 -2.32 2.80; Ru -2.11 3.74 3.92; Ru 2.11 3.74 3.92; Ru 0.00 3.62 -4.70; Ru 0.00 -3.18 5.18; Al 0.00 -4.13 -4.72; Al 2.12 -0.62 -5.92; Al -2.12 -0.62 -5.92; Al -4.22 1.06 -4.73; Al 4.23 1.07 -4.73; Ru -4.22 -1.52 -4.71; Ru 4.22 -1.52 -4.71; Al -6.31 -0.69 1.47; Al 6.31 -0.69 1.47; Al -6.33 1.12 -1.06; Al 6.34 1.12 -1.06; Ru -2.11 1.96 -5.92; Ru 2.11 1.96 -5.92; Ru -2.10 0.25 6.37; Ru 2.10 0.25 6.37; Al -4.21 -0.62 5.21; Al 4.22 -0.62 5.21; Al 0.00 4.56 5.18; Ru -4.21 1.97 5.18; Ru 4.21 1.97 5.18; Ru -2.11 -3.21 -5.92; Ru 2.11 -3.21 -5.92; Al -2.12 -2.32 6.36; Al 2.11 -2.32 6.36; Ru 0.00 0.22 -7.16; Ru -6.32 0.22 -3.47; Ru 6.33 0.22 -3.47; Al 2.11 2.84 6.37; Al -2.11 2.84 6.37; Al -6.34 1.15 3.97; Al 6.34 1.15 3.97; Al 0.00 -2.39 -7.20; Al 0.00 1.10 7.61; Al 0.00 2.79 -7.17; Ru 0.00 -1.48 7.59; Ru 4.22 0.22 -7.16; Ru -4.22 0.22 -7.16; Ru 0.00 3.68 7.60; Al 0.00 -4.07 7.61; Al -4.22 -2.37 -7.16; Al 4.22 -2.37 -7.16; Al 2.11 1.10 -8.34; Al -2.11 1.10 -8.34; Al -6.33 -0.63 -5.91; Al 6.33 -0.63 -5.91; Ru 0.00 -4.96 -7.15; Ru 2.11 -1.49 -8.35; Ru -2.11 -1.49 -8.36; Al -4.21 1.09 7.61; Al 4.22 1.09 7.61; Ru 4.22 -1.49 7.62; Ru -4.22 -1.49 7.62; Ru -6.33 0.25 6.38; Ru 6.33 0.26 6.38; Al 2.10 -0.60 8.80; Al -2.11 -0.60 8.80; Ru -2.11 1.98 8.81; Ru 2.11 1.98 8.81; Ru 2.11 3.67 -8.35; Ru -2.11 3.67 -8.35; Al 0.00 -0.67 -9.57; Ru -2.11 -3.19 8.81; Ru 2.11 -3.19 8.81; Ru 0.00 1.90 -9.63; Ru 0.00 0.23 10.04; Ru 0.00 -3.27 -9.64; Al 0.00 -2.35 10.04; Al 0.00 2.81 10.05; Al 4.22 -0.68 -9.58; Al -4.22 -0.67 -9.58; Al 6.33 1.10 -8.35; Al -6.33 1.10 -8.35; Al 0.00 4.49 -9.57; Ru 4.22 1.90 -9.63; Ru -4.22 1.90 -9.63; Al 6.33 -0.60 8.81; Al -6.33 -0.60 8.81; Ru 4.22 0.23 10.04; Ru -4.22 0.23 10.05; Ru -2.11 0.20 -10.84; Ru 2.11 0.20 -10.84; Al -4.22 -2.36 10.06; Al 4.22 -2.36 10.06; Al -2.11 -2.37 -10.73; Al 2.11 -2.37 -10.73; Ru 0.00 -4.93 10.05; Al -2.11 2.80 -10.73; Al 2.11 2.80 -10.73; Al 2.11 1.11 11.23; Al -2.11 1.11 11.23; Ru 2.11 -1.48 11.24; Ru -2.11 -1.48 11.24; Ru 2.11 3.69 11.24; Ru -2.11 3.69 11.24; Al 0.00 1.18 -12.09; Ru 0.00 -1.42 -12.09; Al 0.00 -0.67 12.46; Ru -6.33 0.20 -10.84; Ru 6.33 0.20 -10.84; Ru 0.00 3.75 -12.09; Ru 0.00 1.91 12.52; Al 0.00 -3.99 -12.09; Al -4.22 1.18 -12.09; Al 4.22 1.18 -12.09; Ru -4.22 -1.42 -12.09; Ru 4.22 -1.42 -12.09; Ru 0.00 -3.25 12.52; Al 6.33 1.11 11.23; Al -6.33 1.11 11.23; Al 4.22 -0.67 12.46; Al -4.22 -0.67 12.46; Al 0.00 4.50 12.46; Ru 4.22 1.91 12.52; Ru -4.22 1.91 12.52; Ru -2.11 0.20 -13.35; Ru 2.11 0.20 -13.35; Al -2.11 -2.37 -13.45; Al 2.11 -2.37 -13.45; Al -2.11 2.80 -13.45; Al 2.11 2.80 -13.45; Ru -6.33 0.20 -13.35; Ru 6.33 0.20 -13.35"}, "notes_on_the_results": {"doubts": ["In r²SCAN, at the boundary, the cell without the guest is magnetic, which may be an artefact."]}, "run_times": ["relaxations with the learned potential PET-MAD, which propose the guest's sites, 3 runs (128 to 176 atoms): 65 to 151 s each on 16 vCPUs (AMD EPYC, Intel Xeon).", "r²SCAN relaxation, 10 runs (128 to 176 atoms): 60 to 501 s each on 8 vCPUs (AMD EPYC).", "r²SCAN single point, with a search for lower electronic states, in the DFT code, 2 runs (128 atoms): 162 to 281 s each on 16 vCPUs (AMD EPYC).", "PBEsol stresses of the perfect crystal, for its lattice, in the DFT code (2 atoms): 5 s on 16 vCPUs (AMD EPYC).", "PBEsol single point, with a search for lower electronic states, in the DFT code, 6 runs (128 to 176 atoms): 17 to 34 s each on one H200.", "RPBE stresses of the perfect crystal, for its lattice, in the DFT code (2 atoms): 5 s on 16 vCPUs (AMD EPYC).", "RPBE single point, with a search for lower electronic states, in the DFT code, 4 runs (128 to 176 atoms): 16 to 61 s each on one H200.", "RPBE single point, with a search for lower electronic states, in the DFT code, 2 runs (128 to 176 atoms): 21 to 40 s each on one H100.", "r²SCAN single point, with a search for lower electronic states, in the DFT code, 6 runs (128 to 176 atoms): 28 to 114 s each on one H200.", "r²SCAN relaxation (176 atoms): 25 s on one H200.", "r²SCAN relaxation, 3 runs (176 to 432 atoms): 22 to 38 s each on one H100.", "r²SCAN single point, with a search for lower electronic states, in the DFT code, 4 runs (128 to 432 atoms): 31 to 188 s each on one H100."]}